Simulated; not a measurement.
{"formula": "Mg2Si2AsP3", "space_group": "C2", "property": "point defect", "of": {"defect": "Pm on Mg's site"}, "method": {"name": "r²SCAN supercell at one k-point, searched from several starting structures in PBEsol, corrected for its size, and set against HSE06's band edges, with the 4f electrons of Pm held in the core, as many as Pm³⁺ has", "program": "VASP 6.6.1, with our DFT code for the band edges and the permittivity, and pydefect 0.10.1 for the correction", "known_error": "This sort of defect wasn't checked systematically, but donors' levels deeper than 0.1 eV were 0.4 eV from measured ones on average, and anion vacancies' 0.6 eV; any level at which the 4f shell of Pm gains or loses an electron is missing, and so is any charge that needs one; formation energies were 0.5 eV off for Schottky and Frenkel pairs, nearly all in halides, and a like calculation of neutral oxygen vacancies was 0.8 eV off."}, "notes": ["Charges from +1 to −3 were calculated, in a supercell of 48 atoms whose images lie 10.5 Å apart. There, at one mean-value k-point, away from Γ, VASP relaxed 20 defect structures with PBEsol, and then, with r²SCAN, the best at each charge that the defect held. A relaxation stops, often at its first step in the second functional, once it is predicted to gain under 4 meV more in the first or 8 meV in the second, and that gain is counted. One that runs out of steps may have up to 50 meV left. The size correction (after Kumagai and Oba) uses a static permittivity of 10.2 to 10.6 by axis.", "The 4f electrons of Pm are held in the core, so any band edge, level or trapping that they would bring is left out.", "Only the nearest neighbours are listed, so longer bonds may be left out.", "The remaining notes are on the crystal's structure and ground state.", "The gap in r²SCAN is typically 20 to 30% too narrow, by our tests."], "caution": "Some of these results are doubtful; see the notes after them.", "structure": {"cell": {"a": 11.771, "b": 5.752, "c": 5.788, "beta": 118.86}, "sites": [["Mg", "4c", 0.129, 0, 0.8723], ["Si", "4c", 0.127, 0.512, 0.3821], ["As", "2a", 0, 0.2937, 0], ["P", "2b", 0, 0.7171, 0.5], ["P", "4c", 0.2502, 0.2594, 0.7063]], "relaxed_in": "r²SCAN", "starting_structure": "a calculated one from the Open Quantum Materials Database"}, "values": {"host_band_gap_eV": 1.93, "stable_charges": [1, 0], "transition_levels": [{"charges": "+1/0", "above_valence_band_eV": 1.89, "below_conduction_band_eV": 0.05, "kind": "shallow donor"}], "formation_energy_with_fermi_level_at_valence_band_top_eV": {"+1": 0.8, "0": 2.68, "-1": 5.15}, "formation_energy_with_fermi_level_in_mid_gap_eV": 1.76, "growth_for_these_energies": {"favours_the_defect": "most", "chemical_potentials_from_elements_at_0_K_eV": {"Pm": -3.35, "Mg": -1.19}, "in_equilibrium_with": ["solid MgSiP₂ from the Materials Project", "solid PmAs (structure by analogy)", "solid SiAs (structure by analogy)"]}}, "ground_state": {"method": "r²SCAN", "program": "our DFT code", "energy_above_hull_meV_per_atom": 3, "magnetic_order": "none"}, "notes_on_the_results": {"notes": ["Aligned by the mean electrostatic potential, HSE06's valence-band top lies 0.29 eV below r²SCAN's, and its conduction-band bottom 0.07 eV above r²SCAN's, whose gap is 1.58 eV with the supercell's settings. Unless it is said below, a deep level stays put while those edges move, so its depth changes by that edge's shift.", "The level (+1/0) is shallow: no deeper state of its electron was found by a search that began in PBEsol, and a hydrogen-like model with a calculated band mass of 0.35 free-electron masses binds it by roughly 0.045 eV. No negative state was found to be stable in the gap (though the crossing (+1/−1) lies only 0.25 eV inside the conduction band).", "At a charge of +1, it has 3 P at 2.76 Å and 1 As at 2.96 Å, where Mg had 3 P at 2.55 Å and 1 As at 2.61 Å, and lies 0.6 Å off the site.", "At a charge of −1 it or the atoms near it can rearrange, but the best such structure that was found misses being stable by 0.54 eV where it comes nearest: it has 1 As at 2.81 Å, 4 P at 2.82 to 3.22 Å and 1 Si at 2.95 Å, where Mg had 3 P at 2.55 Å and 1 As at 2.61 Å, and lies 1.1 Å off the site, and one As atom has moved 1.0 Å away from the defect's site.", "These energies put the crystal 3 meV per atom above its competing phases of other formulas, which is within the functional's error, so it is taken as level with them, which narrows the chemical potentials' range or fixes them.", "With the Fermi level at the valence-band top, the formation energy is 7.89 eV at a charge of −2 and 10.91 eV at −3. By these runs those charges are never stable, and in a larger cell the defect may not keep them."]}, "run_times": {"this_property": ["Our DFT code, r²SCAN single point (8 atoms, 60 k-points): 11 s on 4 vCPUs (AMD EPYC).", "Our DFT code, HSE06 single point with band energies (8 atoms, 60 k-points, bands at 4 k-points): 62 s on 16 vCPUs (AMD EPYC).", "Our DFT code, r²SCAN single point with band energies (8 atoms, 5×5×5 k-mesh, bands at 4 k-points): 10 s on 4 vCPUs (AMD EPYC).", "Our DFT code, r²SCAN DFPT Γ-point phonons, permittivity and Born charges with their ground state (8 atoms, 96 k-points, further k-points of its own for the field's response): 38 s on 16 vCPUs (AMD EPYC).", "pydefect, finite-size charge corrections, 21 runs: 2 to 3 s each on 4 vCPUs (AMD EPYC), summing to 59 s.", "Its runs, timed or not, include those on the perfect crystal, and any on an element, but not those behind its hull of competing phases."]}}